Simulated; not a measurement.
{"material": "amorphous SiO₂/largely crystalline HfO₂ with an oxide layer of 75% Nb and 25% Sc", "family": "dipole layers between amorphous silica and largely crystalline hafnia", "design": {"dopant": "Sc", "codopant": "Nb", "share": 75}, "added_cations_1e14_per_cm2": {"Nb": 5.44, "Sc": 1.81}, "method": "Learned potentials made this structure. NEP89 quenched the two films, and PET-MAD relaxed them, and then, with every mass set to 25 u, melted the middle of the stack at 5000 K, held it at 3200 K for 4.5 ps, cooled it to 1400 K in 9 ps and then to 100 K, and relaxed it. r²SCAN at 500 eV (PAW, Γ point, dipole correction) then relaxed it for up to 12 steps, towards 0.12 eV/Å. Atoms tagged 0 stayed where the potentials put them, and those tagged 2 moved as one body. The undoped stacks' and crystalline oxides' values were calculated beforehand in the DFT code, with the same PAW files. A threshold shift is the vacuum step of a blank, which is the same stack with a layer of HfO₂, less this stack's.", "check_against_measurements": "This method missed its check: for six elements, differences between mean shifts were 0.32 V off, where 0.25 was allowed and predicting no change gives 0.44. That supports a large change's direction, and not its size. The other quantities are unchecked. No measured shift was compared for Nb. Measured with Sc alone, in other stacks: −0.05 V for a whole film of its oxide, with fixed charge taken out (Adachi et al., ECS Transactions 11(4), 157, 2007).", "limits": "There is no silicon channel, gate metal or fixed charge, and the layer was put at the interface by hand. The potentials have no explicit long-range electrostatics. PET-MAD's energies favour large dipoles more than r²SCAN's do, so it probably exaggerates differences between layers. The slab's free faces can set its gap. The melt's height is fixed by an assumed volume for each oxide, which the added thickness mostly repeats.", "note": "This is one small glass. Its step scatters from glass to glass by 0.6 to 1.2 V, depending on the layer, so only the mean of many is a prediction. A state's shares are as the DFT code divides it among the atoms, and another division would give other shares.", "zero_of_the_shifts": "The blank only adds HfO₂ to HfO₂, which should shift nothing, yet its vacuum step lies 0.26 ± 0.05 V from that of the stack with no layer, for an unknown cause. So the zero of these shifts is unsure by about that much, and those from the blank were mostly more negative than the measured ones. This layer's mean shift is negative from the blank and positive from the stack with no layer, so the calculation doesn't show which way it moves a threshold.", "threshold_shift_of_all_cells_V": {"mean": -0.205, "standard_error": 0.066, "cells": 126, "mean_from_the_stack_with_no_layer": 0.056}, "r2SCAN": {"vacuum_step_hafnia_less_silica_eV": -1.601, "slab_gap_eV": 3.36, "highest_filled_state_shares": {"Si": 0.0, "O": 0.95, "Hf": 0.04, "Nb": 0.0, "Sc": 0.0}, "lowest_empty_state_shares": {"Si": 0.0, "O": 0.31, "Hf": 0.05, "Nb": 0.63, "Sc": 0.01}, "threshold_shift_V": -0.232, "largest_force_left_eV_per_angstrom": 0.088, "dopants": {"Nb": {"effective_coordination_number": 4.33, "oxygen_bond_angstrom": 1.904, "share_of_its_oxygens_on_Si": 0.24, "share_of_its_oxygens_on_Hf": 0.56}, "Sc": {"effective_coordination_number": 4.45, "oxygen_bond_angstrom": 2.046, "share_of_its_oxygens_on_Si": 0.6, "share_of_its_oxygens_on_Hf": 0.1}}, "Si_O_Si_bridges": 42, "oxygens_on_one_Si": 12, "O_O_bonds": 0}, "structure_from_the_learned_potentials": {"cell_angstrom": [10.5, 10.5, 30.0], "elements": "Si O O O O Si O Si O O O O O O O O Si O O O O Si Si O Si Si Si Si O O O O O O O O O Si O O O Si Si O O O Si O Si Si Si Si O O Si O O O O O O O Si Si O O Si Si O Si O O Hf O O O Hf O O Hf O Hf Hf Hf O O O Hf Hf Hf O O O O O O O O O O O Hf O Hf Hf O O O Hf Hf O Hf O Hf O O O O O Hf Hf O O O O O Hf O O O O Hf Hf O Hf O O O O O O O Hf Hf O O O Nb O Nb O O O O Sc Sc O O Nb O Nb O Nb O Nb O O O O O", "tags": "11111001100110100000000001110111011111111100100110011011011010110000000121211111112121121212121212212222112111111121222221222111221221112222122211111111111111111111111111", "positions_angstrom": [[2.622, 9.716, 11.109], [6.096, 4.538, 11.799], [6.928, 9.553, 12.823], [0.837, 6.21, 12.093], [3.936, 10.431, 10.505], [8.188, 0.898, 7.028], [1.486, 5.811, 5.379], [2.258, 0.185, 14.001], [2.44, 8.112, 11.113], [5.612, 6.841, 7.375], [10.018, 4.666, 8.638], [8.15, 3.301, 10.396], [3.31, 0.845, 14.984], [2.063, 1.444, 7.999], [8.634, 9.063, 10.695], [3.98, 1.221, 6.05], [5.26, 0.381, 6.621], [0.76, 6.857, 7.694], [5.217, 0.581, 8.221], [10.128, 4.132, 6.132], [8.543, 2.496, 7.354], [6.962, 6.324, 8.174], [1.515, 7.2, 6.288], [6.756, 0.891, 6.216], [4.861, 9.972, 9.33], [2.178, 6.499, 11.222], [9.267, 2.135, 10.758], [8.266, 9.944, 12.04], [9.312, 0.175, 6.053], [6.21, 7.948, 18.53], [8.658, 5.536, 11.598], [2.834, 10.277, 12.594], [3.102, 7.544, 6.502], [9.465, 9.709, 13.137], [9.879, 0.081, 15.763], [0.789, 1.028, 13.717], [6.248, 9.426, 9.926], [0.06, 2.876, 13.464], [1.431, 10.399, 10.269], [10.226, 1.618, 9.504], [6.789, 5.518, 9.583], [4.91, 5.405, 12.565], [1.259, 4.335, 6.092], [4.125, 8.691, 8.636], [1.778, 5.808, 9.823], [7.865, 5.227, 7.308], [2.407, 1.551, 6.368], [9.514, 6.874, 13.822], [9.852, 5.816, 12.67], [0.943, 5.465, 8.515], [9.067, 4.085, 7.387], [7.731, 9.15, 9.347], [1.936, 5.347, 15.258], [0.387, 9.993, 7.918], [10.425, 10.208, 14.273], [9.311, 2.3, 14.412], [1.448, 0.438, 5.672], [8.386, 0.97, 11.47], [3.576, 5.819, 11.684], [7.754, 7.709, 8.607], [1.687, 3.136, 13.784], [8.077, 10.421, 8.373], [7.431, 4.715, 10.859], [9.539, 5.674, 18.037], [0.643, 8.482, 5.735], [5.111, 9.277, 6.296], [0.287, 9.986, 6.295], [4.492, 8.036, 7.18], [2.027, 2.975, 5.635], [0.948, 0.635, 8.919], [1.867, 4.512, 7.595], [10.306, 2.7, 11.875], [8.38, 9.834, 23.083], [10.011, 2.628, 17.261], [4.499, 9.827, 24.569], [4.905, 10.061, 17.316], [9.566, 0.877, 20.39], [3.34, 10.144, 20.978], [7.402, 0.633, 16.525], [2.038, 6.448, 18.938], [8.813, 6.98, 18.665], [5.002, 7.946, 20.362], [0.545, 1.072, 24.18], [2.029, 9.89, 19.483], [7.264, 1.085, 22.8], [8.506, 6.254, 21.064], [8.795, 9.355, 18.067], [5.796, 1.08, 24.193], [7.397, 4.619, 20.392], [3.137, 6.318, 23.089], [0.425, 0.549, 18.579], [1.69, 9.82, 24.607], [7.135, 8.004, 15.86], [4.499, 6.321, 24.57], [3.289, 6.374, 20.805], [1.691, 6.317, 24.608], [0.525, 2.406, 20.341], [6.944, 6.333, 24.621], [1.694, 2.818, 24.606], [1.819, 4.369, 19.418], [4.549, 4.577, 22.605], [0.547, 8.07, 24.184], [4.545, 1.075, 22.608], [0.546, 4.57, 24.183], [1.197, 2.532, 18.374], [6.975, 4.907, 18.477], [4.502, 2.829, 24.562], [5.79, 6.051, 20.582], [6.904, 10.228, 18.295], [9.733, 7.997, 20.42], [4.283, 4.616, 18.473], [4.651, 1.303, 20.395], [2.982, 1.232, 18.85], [0.095, 4.358, 20.718], [9.792, 1.084, 22.596], [3.35, 2.776, 21.02], [9.796, 8.079, 22.6], [4.549, 8.07, 22.611], [9.749, 9.834, 24.554], [5.796, 4.58, 24.195], [8.382, 6.333, 23.089], [0.578, 6.374, 20.486], [7.267, 8.082, 22.803], [6.945, 2.831, 24.615], [6.942, 9.831, 24.612], [8.518, 9.62, 20.961], [4.207, 4.542, 20.468], [3.425, 8.281, 19.138], [2.018, 1.07, 22.792], [9.75, 6.328, 24.562], [5.839, 3.234, 20.532], [8.38, 2.834, 23.084], [3.135, 9.821, 23.09], [0.492, 9.747, 20.748], [3.864, 1.341, 16.904], [9.373, 4.486, 19.141], [9.794, 4.582, 22.599], [2.022, 8.068, 22.799], [7.267, 4.587, 22.804], [2.018, 4.569, 22.794], [8.639, 3.054, 21.043], [9.752, 2.83, 24.556], [5.798, 8.077, 24.198], [3.135, 2.822, 23.085], [2.262, 2.719, 16.676], [10.13, 4.51, 13.678], [5.617, 6.7, 13.169], [10.424, 9.336, 17.238], [1.343, 9.402, 14.507], [8.615, 2.009, 16.172], [8.756, 5.635, 16.594], [4.292, 8.515, 15.104], [3.016, 6.884, 17.149], [5.783, 5.698, 16.456], [10.443, 6.057, 15.359], [6.087, 8.298, 14.088], [10.424, 7.922, 16.172], [0.789, 8.241, 18.784], [3.662, 8.572, 16.801], [7.321, 3.288, 16.4], [5.696, 3.868, 17.422], [4.23, 4.449, 13.725], [2.907, 3.892, 14.95], [0.578, 5.752, 17.584], [7.075, 6.789, 17.196], [5.706, 10.028, 20.044], [5.376, 2.018, 18.222], [7.997, 1.097, 19.203], [2.193, 9.756, 17.138], [4.576, 3.123, 16.003]]}, "structure_after_r2SCAN": {"cell_angstrom": [10.5, 10.5, 30.0], "elements": "Si O O O O Si O Si O O O O O O O O Si O O O O Si Si O Si Si Si Si O O O O O O O O O Si O O O Si Si O O O Si O Si Si Si Si O O Si O O O O O O O Si Si O O Si Si O Si O O Hf O O O Hf O O Hf O Hf Hf Hf O O O Hf Hf Hf O O O O O O O O O O O Hf O Hf Hf O O O Hf Hf O Hf O Hf O O O O O Hf Hf O O O O O Hf O O O O Hf Hf O Hf O O O O O O O Hf Hf O O O Nb O Nb O O O O Sc Sc O O Nb O Nb O Nb O Nb O O O O O", "tags": "11111001100110100000000001110111011111111100100110011011011010110000000121211111112121121212121212212222112111111121222221222111221221112222122211111111111111111111111111", "positions_angstrom": [[2.629, 9.74, 11.11], [6.108, 4.634, 11.848], [6.868, 9.683, 12.783], [0.83, 6.32, 12.062], [3.938, 10.454, 10.5], [8.188, 0.898, 7.028], [1.486, 5.811, 5.379], [2.239, 0.223, 13.984], [2.467, 8.139, 11.059], [5.612, 6.841, 7.375], [10.018, 4.666, 8.638], [8.14, 3.364, 10.4], [3.259, 0.918, 14.976], [2.063, 1.444, 7.999], [8.618, 9.109, 10.717], [3.98, 1.221, 6.05], [5.26, 0.381, 6.621], [0.76, 6.857, 7.694], [5.217, 0.581, 8.221], [10.128, 4.132, 6.132], [8.543, 2.496, 7.354], [6.962, 6.324, 8.174], [1.515, 7.2, 6.288], [6.756, 0.891, 6.216], [4.861, 9.972, 9.33], [2.182, 6.539, 11.19], [9.274, 2.201, 10.726], [8.238, 10.029, 12.033], [9.312, 0.175, 6.053], [5.824, 7.96, 18.395], [8.648, 5.643, 11.553], [2.864, 10.226, 12.621], [3.102, 7.544, 6.502], [9.386, 9.826, 13.186], [9.895, 0.336, 15.739], [0.816, 1.098, 13.629], [6.243, 9.419, 9.924], [0.044, 3.063, 13.387], [1.431, 10.428, 10.283], [10.228, 1.639, 9.487], [6.759, 5.536, 9.582], [4.894, 5.503, 12.565], [1.259, 4.335, 6.092], [4.125, 8.691, 8.636], [1.774, 5.8, 9.822], [7.865, 5.227, 7.308], [2.407, 1.551, 6.368], [9.487, 7.042, 13.746], [9.835, 5.962, 12.619], [0.943, 5.465, 8.515], [9.067, 4.085, 7.387], [7.73, 9.152, 9.35], [1.85, 5.484, 15.266], [0.387, 9.993, 7.918], [10.403, 10.354, 14.255], [9.319, 2.452, 14.325], [1.448, 0.438, 5.672], [8.404, 1.045, 11.455], [3.573, 5.848, 11.647], [7.754, 7.709, 8.607], [1.654, 3.274, 13.745], [8.077, 10.421, 8.373], [7.422, 4.779, 10.866], [9.388, 5.927, 17.969], [0.643, 8.482, 5.735], [5.111, 9.277, 6.296], [0.287, 9.986, 6.295], [4.492, 8.036, 7.18], [2.027, 2.975, 5.635], [0.948, 0.635, 8.919], [1.867, 4.512, 7.595], [10.319, 2.825, 11.81], [8.234, 10.113, 23.035], [10.005, 2.929, 17.174], [4.354, 10.106, 24.521], [4.843, 10.205, 17.225], [9.487, 1.18, 20.354], [3.205, 10.426, 20.942], [7.407, 0.864, 16.398], [1.858, 6.756, 18.947], [8.612, 7.237, 18.566], [4.842, 8.175, 20.312], [0.4, 1.352, 24.132], [1.901, 10.162, 19.448], [7.119, 1.364, 22.752], [8.332, 6.551, 21.006], [8.626, 9.661, 18.083], [5.651, 1.359, 24.146], [7.244, 4.868, 20.336], [2.992, 6.597, 23.041], [0.328, 0.831, 18.529], [1.545, 10.099, 24.56], [6.987, 8.159, 15.796], [4.354, 6.601, 24.523], [3.166, 6.622, 20.742], [1.546, 6.597, 24.56], [0.432, 2.696, 20.281], [6.799, 6.613, 24.574], [1.549, 3.098, 24.559], [1.729, 4.672, 19.389], [4.404, 4.857, 22.558], [0.402, 8.35, 24.136], [4.4, 1.354, 22.56], [0.401, 4.85, 24.135], [1.157, 2.793, 18.325], [6.854, 5.146, 18.412], [4.357, 3.109, 24.515], [5.639, 6.263, 20.531], [6.769, 10.771, 18.24], [9.547, 8.284, 20.38], [4.234, 4.505, 18.409], [4.538, 1.55, 20.349], [2.903, 1.466, 18.799], [-0.036, 4.638, 20.68], [9.647, 1.364, 22.548], [3.214, 3.019, 20.964], [9.651, 8.358, 22.553], [4.404, 8.349, 22.563], [9.604, 10.113, 24.506], [5.651, 4.859, 24.148], [8.237, 6.613, 23.041], [0.407, 6.66, 20.484], [7.122, 8.361, 22.755], [6.8, 3.11, 24.568], [6.797, 10.11, 24.565], [8.378, 9.933, 20.914], [4.065, 4.764, 20.387], [3.233, 8.55, 19.158], [1.873, 1.349, 22.744], [9.605, 6.607, 24.514], [5.714, 3.455, 20.518], [8.235, 3.114, 23.037], [2.99, 10.1, 23.042], [0.357, 10.03, 20.712], [3.822, 1.476, 16.875], [9.246, 4.776, 19.108], [9.649, 4.861, 22.552], [1.878, 8.348, 22.751], [7.122, 4.866, 22.757], [1.874, 4.849, 22.746], [8.53, 3.337, 21.006], [9.607, 3.109, 24.508], [5.653, 8.357, 24.15], [2.99, 3.101, 23.037], [2.229, 2.904, 16.621], [10.097, 4.669, 13.629], [5.551, 6.853, 13.114], [10.251, 9.578, 17.244], [1.274, 9.482, 14.516], [8.634, 2.234, 16.087], [8.646, 5.85, 16.517], [4.154, 8.599, 15.107], [2.992, 7.007, 17.244], [5.668, 5.817, 16.315], [10.368, 6.302, 15.333], [5.949, 8.47, 14.028], [10.196, 8.167, 16.167], [0.603, 8.513, 18.775], [3.601, 8.711, 16.826], [7.314, 3.482, 16.347], [5.654, 4.139, 17.213], [4.204, 4.609, 13.765], [2.833, 4.04, 14.944], [0.436, 6.055, 17.567], [6.929, 7.004, 17.177], [5.598, 10.234, 19.973], [5.419, 2.006, 18.198], [7.992, 1.516, 19.104], [2.116, 9.898, 17.143], [4.56, 3.18, 15.93]]}, "run_times": ["melt and quench of 2 cells with the learned potential PET-MAD, 64 runs (170 atoms): 2,147 to 6,907 s each on 4 vCPUs (AMD EPYC, Intel Xeon).", "r²SCAN relaxation, 126 runs (170 atoms): 148 to 974 s each on 16 vCPUs (AMD EPYC, Intel Xeon).", "HSE06 single point, 4 runs (170 atoms): 543 to 800 s each on 16 vCPUs (AMD EPYC, Intel Xeon)."]}